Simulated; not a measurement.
{"material": "rutile TiO₂ with 2 Mg for Ti and 4 Ta for Ti in 12 formula units, in the lowest arrangement found, stress-free", "wanted": "its permittivity, soft modes and gap, as a capacitor's dielectric", "series": ["rutile TiO₂ with 2 Mg for Ti and 4 M for Ti in 12 formula units, in the lowest arrangement found, stress-free: M changes", "rutile TiO₂ with 2 Mg for Ti in 12 formula units, made neutral, in the lowest arrangement found, stress-free: what makes it neutral changes", "rutile TiO₂ with n times 1 Mg for Ti and 2 Ta for Ti, in the lowest arrangement found, stress-free: the share changes", "rutile TiO₂ with 2 M for Ti and 4 Ta for Ti in 12 formula units, in the lowest arrangement found, stress-free: M changes"], "method": "Plane-wave PAW DFT in VASP 6.6.1 (a patched build, r10), at 0 K and without spin, in a neutral periodic cell, Ti₆Mg₂Ta₄O₂₄. It has a cutoff of 600 eV, mostly the GW potentials, a correction for Pulay stress, and 8 k-points, moved a quarter of a step off Γ. The learned potential PET-MAD relaxed all 606 distinct arrangements of the added and missing atoms. It then searched for distortions from 222 shaken starts, and PBEsol relaxed its lowest 6 minima and went on from the lowest. The arrangements had two searches, of which the second and longer favoured symmetric ones, and replaced the first only if PBEsol put it 3 meV per formula unit lower. As the cell repeats, its added Mg and Ta atoms form an endless network of sites under 4.7 Å apart. Each functional relaxed the atoms and the lattice itself, and went on downhill wherever a vibration at Γ was unstable, alone or with a strain, whose stiffness was taken from the learned potential. So only distortions with this cell's period were tried. Force constants are by central differences: along all 105 directions in PBEsol, and along the soft and polar ones (18 in r²SCAN+rVV10 and 19 in the LDA) in the others, with PBEsol's between the rest. Optical permittivities and Born charges are by perturbation theory, which VASP doesn't have for meta-GGAs. So each permittivity that is labelled r²SCAN+rVV10 has that functional's structure and forces, but PBEsol's optical part and Born charges on that structure. For fields of 1 MV/cm, the atoms are relaxed at fixed strain under the field's forces on their zero-field Born charges, with the symmetry that the field leaves. Gaps are on a finer mesh through Γ. A hybrid's is for the r²SCAN+rVV10 structure, as PBEsol's gap there plus the hybrid's change from it on a coarse mesh. The dielectric-dependent hybrid is PBE0 with its share of exact exchange set to 1 over PBEsol's mean optical permittivity there.", "definitions": "Permittivities are relative and at fixed strain, for one domain with classical ions at 0 K, and have no part from moving walls, hopping defects or carriers. a, b and c are the conventional axes of the ideal rutile structure, as this cell deforms them. Where it shears them, values along a, b and c are along the three perpendicular directions that lie nearest to them. A mean is a third of the trace. A numerical range is for every force constant being 0.1 eV/Å² stiffer or softer, and a permittivity is given as over a value where a direction that carries a dipole is too flat to resolve. The permittivity between two fields is the change in electric displacement over the change in field, each applied to the relaxed cell. An axis's soft mode is the lowest transverse vibration that gives at least a tenth of the ions' permittivity along it, or else the one that gives most. Where several give about a tenth, a slight change in the forces can change which that is. A negative frequency is an imaginary one. A polar distortion is one that allows a polarisation which the ions on their ideal sites wouldn't, and may be only a dopant's off-centring. Shifts are from the nearest ideal sites, less the anions' mean shift. Their polarisation has no part from the electrons, and includes that of the atoms that move around a dopant or vacancy, which isn't ferroelectricity. Space groups hold within 0.012 Å, and coordinations are Hoppe's effective ones. A cell's framework is the bonds of the cations on Ti's sites, up to 1.3 times each one's mean length. The cell counts as its phase while it keeps most of the ideal framework's bonds, gains few others, and keeps roughly its shape, so it may be tilted, distorted, or rebuilt around a dopant.", "known_errors": ["Against measurements, where the first method is judged by marks that were set beforehand. In these checks alone, a cell with any polar distortion counts as having a 1/ε of 0, since none of the measured crystals is ferroelectric.", "1/ε of rutile, anatase, SnO₂ and GeO₂ at room temperature, in r²SCAN+rVV10, PBEsol and the LDA: 7 values are off by a mean 27%, 31% and 21%, or with signs −23%, −31% and −19% (mark 20%). That misses.", "1/ε of rutile, titanates and BaZrO₃ under 50 K, in r²SCAN+rVV10, PBEsol and the LDA: 6 values are off by a mean 32%, 49% and 31%, or with signs −27%, −49% and −2.7% (mark 20%). That misses.", "1/ε between undoped oxides or their axes, in r²SCAN+rVV10, PBEsol and the LDA: 20 changes are off by 23%, 24% and 26% of their mean size (mark 50%); the sign is right in 20, 20 and 20 of 20 (mark 80%). That passes. Scored again afterwards, with each polar cell's own permittivity: 20 changes are off by 24%, 26% and 26% of their mean size; the sign is right in 20, 19 and 20 of 20.", "1/ε with doping or alloying, in rutile, perovskites and MgO, where Al in rutile has only a sign, in r²SCAN+rVV10, PBEsol and the LDA: 7 changes are off by 132%, 122% and 136% of their mean size (mark 50%); the sign is right in 8, 5 and 7 of 10 (mark 80%). That misses. Scored again afterwards, with each polar cell's own permittivity: 7 changes are off by 62%, 72% and 63% of their mean size; the sign is right in 8, 6 and 7 of 10.", "SrTiO₃'s permittivity between ±1 MV/cm at room temperature, from a fit that is probably extrapolated, and which of two directions in rutile a field lowers more, in r²SCAN+rVV10, PBEsol and the LDA: 1 value is off by 39%, 54% and 17%, or with signs 39%, 54% and 17% (mark 30%); the sign is right in 1, 1 and 1 of 1 (mark 100%). That misses.", "Undoped oxides' soft modes at room temperature, in r²SCAN+rVV10, PBEsol and the LDA: 11 values are off by a mean 17%, 27% and 15%, or with signs −14%, −27% and −9% (mark 15%). That misses.", "Undoped oxides' lattice constants at room temperature, in r²SCAN+rVV10, PBEsol and the LDA: 12 values are off by a mean 0.2%, 0.3% and 1.2%, or with signs −0.2%, −0.3% and −1.2% (mark 0.5%). That passes.", "Undoped oxides' optical permittivity, which for the first method is PBEsol's on its structure, in r²SCAN+rVV10, PBEsol and the LDA: 7 values are off by a mean 15%, 16% and 15%, or with signs 15%, 16% and 15% (mark 10%). That misses.", "Undoped oxides' gaps, mostly optical ones, in HSE06, the dielectric-dependent hybrid, r²SCAN+rVV10, PBEsol and the LDA: 18 values are off by a mean 8%, 6%, 29%, 42% and 40%, or with signs −2.6%, 3.0%, −29%, −42% and −40% (mark 10%); 11 changes are off by 38%, 20%, 38%, 48% and 43% of their mean size (mark 50%); the sign is right in 10, 11, 10, 9 and 10 of 11 (mark 80%). That passes.", "Undoped rutile TiO₂ is much too soft here. Its permittivity in r²SCAN+rVV10 is about 270 along a and 440 along c, against a measured 90 and 167 at room temperature, and 115 and 251 at 4 K (Samara and Peercy). So it probably turns polar too readily with strain or dopants. In PBEsol even the stress-free crystal distorts, by its vibration at (½, ½, ¼), which the real one doesn't.", "A ferroelectric cell's permittivity is that of one frozen domain. So a dopant or strain that makes it more polar can lower it here, and yet raise it at room temperature, by bringing the Curie point nearer. No such permittivity has a check against measurements.", "A finer k-mesh moved a soft mode's force constant by up to 0.1 eV/Å² in rutile, anatase and SrTiO₃, which is about 3% of a permittivity of 100, and 30% of one of 1,000. Equivalent axes can differ by as much. Four cases were repeated whole on finer meshes, which moved their gaps by under 1%.", "In the first 63 repeats in Quantum ESPRESSO, with other potentials, PBEsol's 1/ε differed by a median 3%. Soft crystals differed more: KTaO₃'s permittivity was about 330 here and 2,500 there, and BaO's 109 and 75.", "A doped cell is one arrangement, and not an average over them. So the arrangement, and the cell's shape, can decide the sign of a change, and of a trend with the share.", "The learned potential slightly favours polar forms. Of the first 135 cells that were searched again from another seed, two ended lower, by 1 and 4 meV per formula unit. "], "static_permittivity_along_a_b_c": {"r²SCAN+rVV10": [124, 124, 101], "PBEsol": [211, 211, 150]}, "mean_static_permittivity": {"r²SCAN+rVV10": 117, "PBEsol": 191}, "principal_static_permittivities": {"r²SCAN+rVV10": [101, 104, 145], "PBEsol": [123, 150, 299]}, "optical_permittivity_along_a_b_c": {"PBEsol on the r²SCAN+rVV10 structure": [6.1, 6.1, 6.69], "PBEsol": [6.09, 6.09, 6.68]}, "along b (the most polarisable axis in PBEsol)": {"static_permittivity's_numerical_range": {"r²SCAN+rVV10": [117, 133], "PBEsol": [183, 256]}, "permittivity_between_fields_of_±1_MV_per_cm": {"r²SCAN+rVV10": 108, "PBEsol": 134}, "polarisation_gained_in_each_field_uC_per_cm2": {"r²SCAN+rVV10": [9.48, 9.48], "PBEsol": [11.78, 11.78]}, "energy_stored_in_each_field_J_per_cm3": {"r²SCAN+rVV10": [4.38, 4.38], "PBEsol": [5.01, 5.01]}}, "soft_mode_along_a_b_c_per_cm": {"r²SCAN+rVV10": [67, 67, 109], "PBEsol": [45, 45, 90]}, "its_share_of_the_ions'_permittivity": {"r²SCAN+rVV10": [0.46, 0.46, 0.63], "PBEsol": [0.63, 0.63, 0.75]}, "the_cell's_lowest_and_highest_optical_vibration_per_cm": {"PBEsol": [20, 857]}, "gap_eV": {"r²SCAN+rVV10": 2.55, "PBEsol": 2.15, "LDA": 2.15, "HSE06": 3.78, "dielectric-dependent hybrid": 3.65}, "dielectric-dependent_hybrid's_share_of_exact_exchange": 0.159, "no_value": {"LDA": "The electrons' response to a field didn't converge in the LDA."}, "space_group": {"r²SCAN+rVV10": "Cmmm", "PBEsol": "Cmmm", "LDA": "Cmmm"}, "a_b_c_A": {"r²SCAN+rVV10": [4.64, 4.64, 3.02], "PBEsol": [4.651, 4.651, 3.015], "LDA": [4.613, 4.613, 2.993]}, "angles_deg": {"r²SCAN+rVV10": [90.0, 90.0, 90.0], "PBEsol": [90.0, 90.0, 90.0], "LDA": [90.0, 90.0, 90.1]}, "volume_per_formula_unit_A3": {"r²SCAN+rVV10": 32.51, "PBEsol": 32.61, "LDA": 31.85}, "mean_polar_shift_of_Ti_along_a_b_c_A": {"r²SCAN+rVV10": [0.0, 0.0, 0.0], "PBEsol": [0.0, 0.0, 0.0], "LDA": [0.0, 0.0, 0.0]}, "what_explains_them_in_r²SCAN+rVV10": {"by_element": {"Ti": {"mean_bond_A": 1.953, "shortest_bond_A": 1.88, "coordination": 5.8, "largest_shift_A": 0.09, "mean_PBEsol_born_charge_along_a_b_c_e": [5.66, 5.66, 7.32]}, "Mg": {"mean_bond_A": 2.069, "shortest_bond_A": 2.048, "coordination": 6.0, "largest_shift_A": 0.0, "mean_PBEsol_born_charge_along_a_b_c_e": [2.25, 2.25, 2.59]}, "Ta": {"mean_bond_A": 1.974, "shortest_bond_A": 1.907, "coordination": 5.8, "largest_shift_A": 0.07, "mean_PBEsol_born_charge_along_a_b_c_e": [7.86, 7.86, 7.01]}, "O": {"largest_shift_A": 0.1, "mean_PBEsol_born_charge_along_a_b_c_e": [-2.91, -2.91, -3.22]}}, "framework's_bonds": {"ideal": 72, "lost": 0, "new": 0}, "valence_edge": {"over_the_mean_potential_at_the_oxygen_cores_eV": 122.64, "elements'_shares": {"O": 0.99}}, "conduction_edge": {"over_the_mean_potential_at_the_oxygen_cores_eV": 125.19, "elements'_shares": {"Ti": 0.77, "Ta": 0.18, "O": 0.05}}}, "changes": {"from": "rutile TiO₂, stress-free", "1000 over the mean static permittivity": {"r²SCAN+rVV10": 5.5, "PBEsol": 3.1, "methods_agree_on_the_sign": "yes"}, "the permittivity between fields of ±1 MV/cm along the most polarisable axis": {"r²SCAN+rVV10": -196.0, "PBEsol": -281.0, "methods_agree_on_the_sign": "yes"}, "the gap, in eV": {"r²SCAN+rVV10": 0.34, "PBEsol": 0.28, "LDA": 0.31, "HSE06": 0.38, "dielectric-dependent hybrid": 0.65, "methods_agree_on_the_sign": "yes"}}, "r²SCAN+rVV10_structure": {"cell_A": [[4.639, 4.639, 0.0], [4.64, -4.64, 0.0], [0.0, 0.0, -9.061]], "fractional_positions": {"Ti": "0.0000 0.5000 0.8234; 0.0000 0.5000 0.5100; 0.0000 0.5000 0.1667; 0.5000 0.0000 0.8234; 0.5000 0.0000 0.5100; 0.5000 0.0000 0.1667", "Mg": "0.0000 0.0000 0.6667; 0.5000 0.5000 0.6667", "Ta": "0.0000 0.0000 0.3416; 0.0000 0.0000 0.9918; 0.5000 0.5000 0.3416; 0.5000 0.5000 0.9918", "O": "0.0000 0.2043 0.8422; 0.0000 0.7957 0.8422; 0.1878 0.5000 0.6667; 0.0000 0.2043 0.4912; 0.0000 0.7957 0.4912; 0.1958 0.5000 0.3287; 0.0000 0.1977 0.1667; 0.0000 0.8023 0.1667; 0.1958 0.5000 0.0046; 0.5000 0.2957 0.8422; 0.3122 0.0000 0.6667; 0.6878 0.0000 0.6667; 0.5000 0.2957 0.4912; 0.3042 0.0000 0.3287; 0.6958 0.0000 0.3287; 0.5000 0.3023 0.1667; 0.3042 0.0000 0.0046; 0.6958 0.0000 0.0046; 0.5000 0.7043 0.8422; 0.5000 0.7043 0.4912; 0.5000 0.6977 0.1667; 0.8122 0.5000 0.6667; 0.8042 0.5000 0.3287; 0.8042 0.5000 0.0046"}}, "run_times": ["a search with the learned potential PET-MAD, 3 runs (36 atoms): 162 to 400 s each on 16 vCPUs (AMD EPYC, Intel Xeon).", "a search with the learned potential PET-MAD, 3 runs (36 atoms): 384 to 687 s each on 32 vCPUs (AMD EPYC).", "PBEsol relaxation in VASP, 21 runs (36 atoms): 156 to 712 s each on 32 vCPUs (AMD EPYC, Intel Xeon).", "PBEsol forces on displaced atoms in VASP, 14 runs (36 atoms): 802 to 1,787 s each on 32 vCPUs (AMD EPYC, Intel Xeon).", "r²SCAN+rVV10 relaxation in VASP, 4 runs (36 atoms): 965 to 1,464 s each on 32 vCPUs (AMD EPYC).", "PBEsol permittivity and Born charges by perturbation theory in VASP, 3 runs (36 atoms): 943 to 5,998 s each on 32 vCPUs (AMD EPYC).", "r²SCAN+rVV10 forces on displaced atoms in VASP, 12 runs (36 atoms): 718 to 1,407 s each on 32 vCPUs (AMD EPYC, Intel Xeon).", "r²SCAN+rVV10 relaxation under constant forces in VASP (36 atoms): 1,322 s on 32 vCPUs (AMD EPYC).", "r²SCAN+rVV10 levels on a fine mesh in VASP (36 atoms): 560 s on 32 vCPUs (Intel Xeon).", "PBEsol relaxation under constant forces in VASP (36 atoms): 299 s on 32 vCPUs (Intel Xeon).", "PBEsol levels on a fine mesh in VASP, 4 runs (36 atoms): 288 to 598 s each on 32 vCPUs (AMD EPYC, Intel Xeon).", "LDA relaxation in VASP, 3 runs (36 atoms): 453 to 954 s each on 32 vCPUs (AMD EPYC).", "LDA forces on displaced atoms in VASP, 8 runs (36 atoms): 229 to 1,569 s each on 32 vCPUs (AMD EPYC, Intel Xeon).", "perturbation theory in VASP, with no result: 2,729 s on 32 vCPUs (AMD EPYC).", "LDA levels on a fine mesh in VASP (36 atoms): 422 s on 32 vCPUs (AMD EPYC).", "HSE06 single point in VASP, 3 runs (36 atoms): 2,409 to 5,822 s each on 32 vCPUs (AMD EPYC, Intel Xeon).", "dielectric-dependent hybrid single point in VASP (36 atoms): 1,420 s on 32 vCPUs (Intel Xeon)."]}